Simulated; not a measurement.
{"formula": "Ba4AlGe3", "space_group": "Pmm2", "property": "orbital make-up of the electronic states", "method": {"name": "r²SCAN, with Löwdin's projections of the states", "program": "our DFT code", "known_error": "In our tests on 61 crystals, our DFT code and VASP agreed within 0.05 eV on a centre and 1 point on a share nine times in ten, but another choice of orbitals often changes a share by 10 to 60% of itself, and typically moves a centre by 0.1 eV, or by 0.3 for an early metal's d and 0.7 for a metal's p."}, "notes": ["Our DFT code projects the states on free atoms' orbitals, made orthogonal by Löwdin's method, and our own script averages over energy, so counts and shares are approximate.", "A shell's centre is the mean energy of the middle 80% of its filled states, over all its element's atoms, and its marks are the means around their 10% and 90% points. Its count includes its share of the bonds, so a formally empty shell has one too.", "Energies are from the Fermi level, and states are counted down to −17 eV. A shell may have gaps between its marks, so its centre is a mean and needn't be a level. Weight in a distant band can pull a mark far out, and the centre too.", "Densities of states are of both spins, and are converged to about 5%, except beside narrow peaks and in dips. Those at the Fermi level are averaged over about 0.1 eV, so beside a steep edge they take in its tail.", "The rest of the states lies in shells that aren't named, such as most elements' outer s, or in no orbital, as between the atoms. Most metals' empty p shells aren't projected on, so their neighbours' counts and shares take in part of that weight.", "The empty d shell of Ba is projected on for the shares, and not for the counts.", "The d shell of Ba is wide enough to take in part of the neighbours' states, so its weight at the Fermi level can be too high.", "These states are calculated without spin–orbit coupling, which would split Ba 5p."], "caution": "The crystal's structure or ground state is in some doubt; see the notes after the results.", "values": {"filled_shells": {"Ba 5p": {"electrons_per_atom": 6.0, "centre_eV": -14.14, "lower_mark_eV": -14.5, "upper_mark_eV": -13.9}, "Al 3p": {"electrons_per_atom": 2.6, "centre_eV": -1.93, "lower_mark_eV": -8.4, "upper_mark_eV": -0.5}, "Ge 4s": {"electrons_per_atom": 1.6, "centre_eV": -8.05, "lower_mark_eV": -9.7, "upper_mark_eV": -5.0}, "Ge 4p": {"electrons_per_atom": 3.6, "centre_eV": -1.92, "lower_mark_eV": -5.7, "upper_mark_eV": -0.7}}, "states_at_the_fermi_level_per_eV_per_atom": 0.28, "mean_states_per_eV_per_atom_in_ranges_from_the_fermi_level": {"−1.5 to 0 eV": 0.63, "−0.3 to 0 eV": 0.23, "0 to 0.3 eV": 0.47, "0 to 1.5 eV": 0.71}, "shares_at_the_fermi_level_percent": {"Ba 5d": 57, "Al 3p": 21, "Ge 4p": 12, "Ge 4s": 1, "the rest": 8}, "states_at_the_fermi_level_per_eV_per_atom_of_its_element": {"Ba 5d": 0.32, "Al 3p": 0.48, "Ge 4s": 0.009, "Ge 4p": 0.093}}, "structure": {"cell": {"a": 4.347, "b": 5.09, "c": 12.365}, "sites": [["Ba", "1a", 0, 0, 0], ["Ba", "1b", 0, 0.5, 0.4833], ["Ba", "1c", 0.5, 0, 0.2649], ["Ba", "1d", 0.5, 0.5, 0.7707], ["Al", "1a", 0, 0, 0.6827], ["Ge", "1b", 0, 0.5, 0.1942], ["Ge", "1c", 0.5, 0, 0.5625], ["Ge", "1d", 0.5, 0.5, 0.0699]], "relaxed_in": "r²SCAN", "starting_structure": "a calculated one from the Alexandria database"}, "ground_state": {"method": "r²SCAN", "program": "our DFT code", "energy_above_hull_meV_per_atom": 33, "magnetic_order": "ferromagnetic", "kind_of_order_is_decided_in_this_method": false}, "notes_on_the_results": {"notes": ["Within 1.5 eV of the Fermi level the density of states, per eV and atom and averaged over about 0.1 eV, is highest (0.98) at +0.70 eV. Within 1.5 eV of the Fermi level it is lowest (0.22) at −0.15 eV.", "The remaining notes are on the crystal's structure and ground state.", "The magnetic order is undecided, since no order with opposed spins was tried. DFT often gives a metal weak moments that the real one lacks, so this one's may not be real."]}, "run_times": {"this_property": ["Our DFT code, r²SCAN single point with density of states, 2 runs (8 atoms, 168 k-points, 1,170-point k-mesh for the density of states, spin-polarised): 75 to 81 s each on 16 vCPUs (AMD EPYC).", "Of these, the runs added for the analysis of the shells (methods run: r²SCAN) used 22 vCPU-minutes.", "Of these, the runs added for the analysis of the Fermi level (methods run: r²SCAN) used 20 vCPU-minutes.", "A calculation may also rest on runs that weren't added for it."]}}